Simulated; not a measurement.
{"material": "amorphous Lu₀.₆Si₀.₄O₁.₇ on GaN", "family": "amorphous insulators on GaN and silicon carbide", "design": {"channel": "GaN", "host": "Lu", "guest": "Si", "share": 0.4, "nitrogen": 0}, "what": "one cell of amorphous Lu₀.₆Si₀.₄O₁.₇", "formula": "Lu24O68Si16", "method": "Quenched from the melt with the learned potential PET-MAD, which also gave the vibrations, and relaxed with its cell in r²SCAN (our DFT code). The gap with vibrations is from one snapshot, so its difference from the gap at rest is noisy. A gap is at Γ. It passes over one filled level for every 20 anions, and up to as many empty ones that are spread over fewer than ten atoms. The optical permittivity is from r²SCAN in VASP.", "check_against_measurements": {"summary": "Barriers for holes were compared with 18 photoemission values from three groups, mostly of simple oxides on GaN. A change of insulator within one group's values was 0.63 eV off, against 1.03 eV for predicting no change, but among the metal oxides alone it was hardly better than predicting no change. Barriers for electrons failed the same check (1.6 eV off, no better than no change), and oxynitrides, the interface's own dipole and the other properties are unchecked.", "properties": {"barrier for holes": {"bar": "missed, with an error in a change of 0.63 eV, where 0.5 was allowed and predicting no change gives 1.03", "least_change_taken_as_resolved": "0.65 eV"}}, "failed": {"barrier for electrons": "an error in a change of 1.63 eV, against a bar of 0.50 and 1.60 for predicting no change"}}, "known_limit": "Against 12 measured cases on GaN and SiC, ten of this method's conduction edges were within about 0.8 eV, as often high as low. MgO's was about 3 eV too low, and that of an oxide of Al and Ti 1.5 eV too high. So a change in the barrier for electrons between insulators was no better than predicting none.", "caveats": ["By our own rule, a cell is partly crystallised if its cations' strongest Bragg peak is over half a perfect crystal's. Glassy ones have 0.15 to 0.4 of it, and some lie between.", "The hybrid's gaps of these glasses can miss those of real films by about 2 eV either way. Silica's is 9.9 eV against a measured 8.9 (Afanas'ev and Stesmans, 2000), and MgO's barriers on GaN are 2.3 eV for holes and 0.1 for electrons, against a measured 1.2 and 2.8 (Supardan and colleagues, 2019)."], "quench_ps": 13.8, "partly_crystallised": false, "density_g_cm3": 6.531, "optical_permittivity_zz": 3.027, "gap_ev": {"r2scan": 4.566, "hse06": 5.718, "dielectric_dependent_pbe0": 7.239, "dielectric_dependent_pbe0_with_vibrations": 6.926}, "cations": {"Lu": {"anions_around": 6.25, "median_bond_angstrom": 2.248}, "Si": {"anions_around": 4.0, "median_bond_angstrom": 1.629}}, "largest_force_left_ev_angstrom": 0.038, "structure_from_learned_potential": {"lattice_angstrom": [[11.345, 0.0, 0.0], [0.0, 11.345, 0.0], [0.0, 0.0, 11.345]], "sites_fractional": [["Si", 0.3403, 0.6177, 0.8457], ["O", 0.8149, 0.8653, 0.9797], ["O", 0.4405, 0.6213, 0.9431], ["Si", 0.8123, 0.7195, 0.4723], ["Lu", 0.0328, 0.7803, 0.5828], ["Si", 0.4352, 0.3633, 0.1675], ["O", 0.5898, 0.7272, 0.1885], ["Lu", 0.979, 0.9136, 0.2938], ["Lu", 0.1039, 0.6128, 0.9492], ["O", 0.2093, 0.5564, 0.578], ["Lu", 0.9925, 0.6051, 0.2986], ["O", 0.2766, 0.0573, 0.6924], ["O", 0.1459, 0.1855, 0.5218], ["Lu", 0.6302, 0.1921, 0.8058], ["Lu", 0.1372, 0.387, 0.5615], ["Lu", 0.4418, 0.0081, 0.001], ["Si", 0.2154, 0.1609, 0.7702], ["O", 0.0405, 0.26, 0.9863], ["Lu", 0.5052, 0.106, 0.2774], ["O", 0.2578, 0.7813, 0.5935], ["O", 0.0102, 0.6502, 0.7468], ["O", 0.5999, 0.4809, 0.5843], ["O", 0.6012, 0.0896, 0.9527], ["Si", 0.0075, 0.1402, 0.9222], ["O", 0.6952, 0.6686, 0.41], ["O", 0.3121, 0.337, 0.485], ["Lu", 0.8742, 0.1772, 0.3278], ["O", 0.2555, 0.9359, 0.9435], ["O", 0.9731, 0.426, 0.6518], ["O", 0.3291, 0.7764, 0.2977], ["O", 0.8479, 0.5368, 0.2176], ["O", 0.879, 0.0915, 0.8915], ["O", 0.4074, 0.288, 0.2859], ["O", 0.925, 0.7731, 0.1794], ["Si", 0.5459, 0.8622, 0.1976], ["O", 0.8772, 0.8421, 0.4343], ["O", 0.1025, 0.9432, 0.5107], ["O", 0.4989, 0.8627, 0.6082], ["O", 0.6913, 0.4796, 0.0615], ["Lu", 0.2159, 0.2032, 0.0649], ["O", 0.68, 0.1794, 0.3118], ["O", 0.9958, 0.4682, 0.8869], ["O", 0.2375, 0.2887, 0.7103], ["Si", 0.0602, 0.3798, 0.2349], ["Lu", 0.2484, 0.2003, 0.3558], ["O", 0.4527, 0.5005, 0.2097], ["O", 0.9242, 0.1002, 0.5182], ["Si", 0.206, 0.7751, 0.23], ["O", 0.8634, 0.0345, 0.2076], ["Lu", 0.5907, 0.6652, 0.6035], ["O", 0.4347, 0.8524, 0.104], ["O", 0.1692, 0.2919, 0.2179], ["Lu", 0.7733, 0.3988, 0.6247], ["O", 0.9318, 0.8787, 0.7068], ["O", 0.6226, 0.413, 0.342], ["Si", 0.9114, 0.7807, 0.0395], ["O", 0.062, 0.4877, 0.1381], ["O", 0.9307, 0.6344, 0.4749], ["O", 0.0713, 0.4346, 0.3677], ["O", 0.3978, 0.6322, 0.7114], ["O", 0.5212, 0.9114, 0.3304], ["O", 0.4671, 0.9292, 0.8224], ["Lu", 0.3851, 0.1917, 0.5831], ["O", 0.216, 0.6813, 0.1211], ["O", 0.0646, 0.0915, 0.3395], ["O", 0.8083, 0.5398, 0.7593], ["O", 0.3704, 0.0689, 0.4245], ["O", 0.6329, 0.7734, 0.7723], ["Lu", 0.3813, 0.3465, 0.8608], ["Lu", 0.6733, 0.5637, 0.2398], ["Lu", 0.7607, 0.0473, 0.0451], ["Si", 0.6604, 0.2891, 0.4026], ["O", 0.161, 0.9019, 0.167], ["O", 0.6692, 0.0051, 0.7156], ["Lu", 0.2999, 0.881, 0.7624], ["Si", 0.3141, 0.6468, 0.5894], ["O", 0.6063, 0.9826, 0.1469], ["Lu", 0.8563, 0.0551, 0.6938], ["O", 0.5694, 0.3513, 0.9029], ["Lu", 0.4112, 0.6635, 0.1181], ["O", 0.778, 0.2356, 0.706], ["O", 0.3455, 0.3494, 0.0557], ["O", 0.42, 0.6365, 0.492], ["Lu", 0.8859, 0.4306, 0.0536], ["Si", 0.5744, 0.8972, 0.7305], ["O", 0.0765, 0.0495, 0.0187], ["Lu", 0.8241, 0.7439, 0.7949], ["O", 0.1052, 0.7571, 0.3294], ["O", 0.241, 0.7208, 0.8521], ["O", 0.7902, 0.3085, 0.4576], ["O", 0.2899, 0.1753, 0.8943], ["O", 0.9056, 0.653, 0.9772], ["O", 0.0482, 0.8183, 0.9837], ["O", 0.5473, 0.2556, 0.4853], ["Si", 0.1411, 0.9206, 0.0239], ["O", 0.4706, 0.236, 0.7331], ["O", 0.0769, 0.1259, 0.7933], ["O", 0.9376, 0.3096, 0.2128], ["Lu", 0.4667, 0.442, 0.4445], ["Si", 0.0612, 0.0757, 0.4855], ["Lu", 0.3824, 0.8775, 0.4498], ["O", 0.7637, 0.2703, 0.0152], ["O", 0.5576, 0.2986, 0.1266], ["O", 0.7717, 0.7278, 0.6084], ["Si", 0.9508, 0.5177, 0.7606], ["O", 0.3557, 0.1014, 0.1485], ["O", 0.2619, 0.4996, 0.8614], ["Si", 0.6454, 0.3503, 0.0241]]}, "structure_after_r2scan": {"lattice_angstrom": [[11.43, 0.014, -0.132], [0.014, 11.255, 0.45], [-0.132, 0.45, 11.357]], "sites_fractional": [["Si", 0.3306, 0.6368, 0.8361], ["O", 0.8133, 0.868, 0.9853], ["O", 0.4329, 0.6651, 0.9251], ["Si", 0.8114, 0.6899, 0.4738], ["Lu", 0.9818, 0.796, 0.6232], ["Si", 0.4279, 0.3697, 0.1716], ["O", 0.5994, 0.7387, 0.1786], ["Lu", 0.9941, 0.8997, 0.2854], ["Lu", 0.1081, 0.6113, 0.9552], ["O", 0.2001, 0.5686, 0.5661], ["Lu", 0.9911, 0.5912, 0.3124], ["O", 0.2874, 0.0971, 0.6835], ["O", 0.1125, 0.194, 0.5322], ["Lu", 0.6465, 0.2587, 0.8261], ["Lu", 0.1393, 0.3916, 0.5689], ["Lu", 0.4415, 0.0276, 0.96], ["Si", 0.223, 0.1817, 0.7702], ["O", 0.0621, 0.2549, 0.9812], ["Lu", 0.5076, 0.1117, 0.2602], ["O", 0.2854, 0.7891, 0.5747], ["O", 0.9917, 0.6509, 0.7587], ["O", 0.6139, 0.4739, 0.5911], ["O", 0.618, 0.0919, 0.9137], ["Si", 0.0193, 0.1438, 0.9153], ["O", 0.6828, 0.6762, 0.4158], ["O", 0.3154, 0.3319, 0.5071], ["Lu", 0.8751, 0.1603, 0.3351], ["O", 0.2493, 0.9328, 0.9244], ["O", 0.9808, 0.4287, 0.6715], ["O", 0.3434, 0.7657, 0.2745], ["O", 0.844, 0.5382, 0.2247], ["O", 0.8851, 0.1119, 0.8848], ["O", 0.4004, 0.284, 0.2897], ["O", 0.9312, 0.7642, 0.1801], ["Si", 0.5567, 0.8761, 0.175], ["O", 0.9066, 0.7958, 0.4332], ["O", 0.0999, 0.9497, 0.6095], ["O", 0.5243, 0.8454, 0.5671], ["O", 0.6822, 0.4998, 0.0737], ["Lu", 0.2239, 0.1999, 0.0762], ["O", 0.6839, 0.1771, 0.313], ["O", 0.9945, 0.4686, 0.9081], ["O", 0.223, 0.3221, 0.7336], ["Si", 0.063, 0.3651, 0.2427], ["Lu", 0.2581, 0.2013, 0.4003], ["O", 0.4535, 0.5065, 0.198], ["O", 0.9101, 0.0729, 0.5324], ["Si", 0.2146, 0.7591, 0.2187], ["O", 0.8758, 0.0309, 0.2081], ["Lu", 0.5916, 0.6581, 0.5986], ["O", 0.4533, 0.8696, 0.073], ["O", 0.1629, 0.2632, 0.2376], ["Lu", 0.796, 0.4133, 0.5983], ["O", 0.8807, 0.8807, 0.7362], ["O", 0.6194, 0.4113, 0.3496], ["Si", 0.912, 0.7775, 0.0408], ["O", 0.0615, 0.4842, 0.1486], ["O", 0.8855, 0.5671, 0.4701], ["O", 0.0745, 0.4179, 0.373], ["O", 0.389, 0.6123, 0.7078], ["O", 0.5219, 0.9175, 0.3037], ["O", 0.447, 0.9418, 0.7576], ["Lu", 0.4685, 0.1308, 0.6201], ["O", 0.2239, 0.6774, 0.1068], ["O", 0.0714, 0.0414, 0.3834], ["O", 0.8031, 0.5209, 0.7739], ["O", 0.3838, 0.0596, 0.4327], ["O", 0.6239, 0.7748, 0.7615], ["Lu", 0.3697, 0.3628, 0.8618], ["Lu", 0.6711, 0.571, 0.2489], ["Lu", 0.7724, 0.0475, 0.0363], ["Si", 0.6682, 0.2819, 0.4029], ["O", 0.1673, 0.8919, 0.1565], ["O", 0.6382, 0.0155, 0.6667], ["Lu", 0.2588, 0.904, 0.7279], ["Si", 0.3141, 0.6459, 0.5799], ["O", 0.6239, 0.9988, 0.1349], ["Lu", 0.8207, 0.065, 0.7005], ["O", 0.5495, 0.3938, 0.9158], ["Lu", 0.4203, 0.6784, 0.1039], ["O", 0.7686, 0.2482, 0.6956], ["O", 0.3366, 0.3538, 0.0615], ["O", 0.4231, 0.6212, 0.4919], ["Lu", 0.8768, 0.4469, 0.0671], ["Si", 0.5638, 0.8926, 0.6948], ["O", 0.0716, 0.0384, 0.015], ["Lu", 0.7986, 0.7239, 0.815], ["O", 0.12, 0.7343, 0.32], ["O", 0.2229, 0.7313, 0.8174], ["O", 0.8002, 0.2982, 0.4521], ["O", 0.2997, 0.1772, 0.8973], ["O", 0.8932, 0.6503, 0.9859], ["O", 0.0463, 0.8107, 0.9805], ["O", 0.5645, 0.2423, 0.4937], ["Si", 0.1422, 0.9142, 0.0116], ["O", 0.4785, 0.2573, 0.7417], ["O", 0.0914, 0.1278, 0.7933], ["O", 0.9369, 0.3024, 0.2178], ["Lu", 0.4729, 0.425, 0.4707], ["Si", 0.0525, 0.0647, 0.5229], ["Lu", 0.3955, 0.8667, 0.4266], ["O", 0.745, 0.2968, 0.0057], ["O", 0.5514, 0.305, 0.1342], ["O", 0.7881, 0.7113, 0.611], ["Si", 0.9459, 0.5101, 0.7771], ["O", 0.381, 0.0988, 0.1201], ["O", 0.2595, 0.5181, 0.8841], ["Si", 0.6312, 0.377, 0.0343]]}, "run_times": ["r²SCAN and HSE06 on the channel's crystal in our DFT code (4 atoms): 11 s on 16 vCPUs (Intel Xeon).", "melt, quench and vibrations of the glass with PET-MAD, 6 runs (108 atoms): 1,813 to 1,977 s each on 4 vCPUs (AMD EPYC, Intel Xeon).", "r²SCAN relaxation of the glass in our DFT code, 6 runs (108 atoms): 291 to 791 s each on 16 vCPUs (AMD EPYC).", "levels of the glass in our DFT code, once with HSE06 and twice with dielectric-dependent PBE0, 6 runs (108 atoms): 370 to 721 s each on 16 vCPUs (AMD EPYC, Intel Xeon).", "melt and quench of the insulator on the channel with PET-MAD, 10 runs (285 atoms): 726 to 1,690 s each on 16 vCPUs (AMD EPYC, Intel Xeon).", "r²SCAN relaxation of the stack in our DFT code, 10 runs (375 atoms): 449 to 918 s each on 16 vCPUs (AMD EPYC, Intel Xeon)."]}